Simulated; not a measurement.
{"formula": "MgCu2", "space_group": "Fd-3m", "property": "the elastic constants, and the bulk, shear and Young's moduli", "method": {"name": "small strains, starting from the crystal as relaxed in r²SCAN+rVV10", "program": "our DFT code", "run_in": "r²SCAN+rVV10", "as_run": ["The strained cells have a Gaussian smearing of 0.1 eV, on a k-mesh whose supercell is about 100 Å across.", "Our DFT code strained the relaxed crystal, in r²SCAN+rVV10."], "in_general": "The cell is strained slightly along each independent direction, its atoms are relaxed, and the elastic constants are read from the stresses, in the ground state's own method and magnetic order. The moduli are Hill's means for a dense polycrystal at 0 K. They say how a perfect crystal gives at first, and nothing of when it yields or breaks. Our DFT code, VASP or ABINIT gives the forces and stresses, and our own scripts fit the constants to them. Outside our DFT code they also relax the atoms, and they correct VASP's stress for its cutoff."}, "notes": ["Our DFT code strained the relaxed crystal, in r²SCAN+rVV10."], "values": {"bulk_modulus_in_GPa": 107, "shear_modulus_in_GPa": 42, "Young's_modulus_in_GPa": 112}, "structure": {"origin_choice": 2, "cell": {"a": 6.933}, "sites": [["Mg", "8a", 0.125, 0.125, 0.125], ["Cu", "16d", 0.5, 0.5, 0.5]], "relaxed_in": "r²SCAN+rVV10", "starting_structure": "a measured one from the Crystallography Open Database"}, "notes_on_the_results": {"notes": ["Elastic constants in GPa (atoms relaxed under strains of about 2%): C₁₁ = 151, C₁₂ = 85.2, C₄₄ = 50.1.", "A polycrystal, by Hill's mean: bulk modulus 107 GPa, shear modulus 42.4 GPa, Young's modulus 112 GPa, Poisson's ratio 0.33.", "The strained cells have a Gaussian smearing of 0.1 eV, on a k-mesh whose supercell is about 100 Å across. A Gaussian smearing of 0.1 eV, as here, can hide a softness that comes from flat bands at the Fermi level, and this calculation tests neither that width nor its k-mesh."]}, "run_times": {"this_calculation": ["Our DFT code, r²SCAN+rVV10 relaxation in a fixed cell for the elastic constants, 2 runs (6 atoms, 21×21×21 k-mesh): 4.8 min (2 steps) and 4.9 min (3 steps) on 16 vCPUs (Intel Xeon)."]}}